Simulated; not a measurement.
{"material": "amorphous Al₂Hf₂O₇ on monolayer WS₂", "family": "amorphous insulators on monolayer channels", "design": {"channel": "WS2", "host": "Hf", "guest": "Al", "share": 0.5, "nitrogen": 0}, "what": "one cell of amorphous Al₂Hf₂O₇", "formula": "Al20Hf20O70", "method": "Quenched from the melt with the learned potential PET-MAD, which also gave the vibrations, and relaxed with its cell in r²SCAN (our DFT code). The gap with vibrations is from one snapshot, so its difference from the gap at rest is noisy. A gap is at Γ. It passes over one filled level for every 20 anions, and up to as many empty ones that are spread over fewer than ten atoms. The optical permittivity is from r²SCAN in VASP.", "check_against_measurements": {"summary": "This method failed its check, against 20 barriers for holes by photoemission on MoS₂ and WS₂ of one or more layers. A change of insulator was 1.31 eV off (root mean square), where 0.5 was allowed and predicting no change gives 1.28. The values were 1.0 eV off, and the worst, one each of TiO₂ and ZnO, 2.5 eV. Three changes of channel on silica were 0.95 eV off, against 0.57. Six conduction edges by internal photoemission were from 0.4 eV too low to 1.4 eV too high. These figures are from before hydrogen was tethered to the anions in the melt. The channel's gap, which the barrier for electrons subtracts, is unchecked, as are the density, the permittivity and the bonds.", "properties": {}}, "caveats": ["By our own rule, a cell is partly crystallised if its cations' strongest Bragg peak is over half a perfect crystal's. Glassy ones have 0.15 to 0.4 of it, and some lie between.", "The hybrid's gaps of these glasses can miss those of real films by about 2 eV either way. Silica's is 9.9 eV against a measured 8.9 (Afanas'ev and Stesmans, 2000)."], "quench_ps": 14.1, "partly_crystallised": false, "density_g_cm3": 6.654, "optical_permittivity_zz": 3.589, "gap_ev": {"r2scan": 4.716, "hse06": 5.81, "dielectric_dependent_pbe0": 6.842, "dielectric_dependent_pbe0_with_vibrations": 6.461}, "cations": {"Al": {"anions_around": 4.6, "median_bond_angstrom": 1.819}, "Hf": {"anions_around": 6.3, "median_bond_angstrom": 2.101}}, "largest_force_left_ev_angstrom": 0.022, "structure_from_learned_potential": {"lattice_angstrom": [[11.009, 0.0, 0.0], [0.0, 11.009, 0.0], [0.0, 0.0, 11.009]], "sites_fractional": [["Hf", 0.6261, 0.7214, 0.8617], ["O", 0.4359, 0.7488, 0.5163], ["O", 0.5634, 0.614, 0.722], ["Hf", 0.0367, 0.3309, 0.1599], ["Al", 0.4971, 0.4981, 0.6372], ["Hf", 0.9036, 0.743, 0.6022], ["O", 0.0018, 0.2458, 0.309], ["Al", 0.3671, 0.474, 0.8909], ["Al", 0.324, 0.3226, 0.0655], ["O", 0.5106, 0.3482, 0.5668], ["Al", 0.9129, 0.77, 0.9393], ["O", 0.3918, 0.6267, 0.9227], ["O", 0.9814, 0.8026, 0.4378], ["Al", 0.5022, 0.1413, 0.1474], ["Al", 0.3965, 0.2806, 0.6633], ["Al", 0.4752, 0.314, 0.3992], ["O", 0.8811, 0.2659, 0.5972], ["O", 0.7261, 0.8748, 0.2821], ["Al", 0.093, 0.8413, 0.7802], ["O", 0.0664, 0.507, 0.1743], ["O", 0.1843, 0.7573, 0.6018], ["O", 0.8484, 0.3463, 0.1333], ["O", 0.5321, 0.7597, 0.0359], ["Hf", 0.8742, 0.2917, 0.7985], ["O", 0.24, 0.0603, 0.2755], ["O", 0.9019, 0.6073, 0.9609], ["Al", 0.136, 0.7646, 0.4211], ["O", 0.0422, 0.2113, 0.7562], ["O", 0.7561, 0.7299, 0.7087], ["O", 0.5977, 0.2342, 0.0631], ["O", 0.5367, 0.8468, 0.7538], ["O", 0.6586, 0.5733, 0.9743], ["O", 0.2514, 0.884, 0.413], ["O", 0.4504, 0.4029, 0.775], ["Hf", 0.7995, 0.517, 0.0882], ["Hf", 0.3653, 0.0591, 0.4077], ["O", 0.7649, 0.8438, 0.9104], ["O", 0.8705, 0.0552, 0.4675], ["O", 0.3844, 0.9863, 0.5871], ["O", 0.9875, 0.9817, 0.2593], ["Al", 0.9946, 0.1021, 0.3689], ["O", 0.1425, 0.504, 0.7689], ["O", 0.8993, 0.4623, 0.7257], ["O", 0.0976, 0.1249, 0.5038], ["Hf", 0.6148, 0.7361, 0.5805], ["Hf", 0.7021, 0.3005, 0.5437], ["O", 0.9961, 0.7071, 0.7865], ["O", 0.3357, 0.2263, 0.4939], ["Hf", 0.5407, 0.8565, 0.2021], ["O", 0.5417, 0.671, 0.2778], ["Al", 0.9399, 0.4336, 0.5672], ["O", 0.2412, 0.2894, 0.6908], ["O", 0.5676, 0.5658, 0.4947], ["Al", 0.1794, 0.2582, 0.5437], ["O", 0.1691, 0.695, 0.0239], ["O", 0.6569, 0.9159, 0.5556], ["Hf", 0.1764, 0.5595, 0.5947], ["O", 0.6873, 0.3139, 0.7288], ["O", 0.1824, 0.962, 0.083], ["O", 0.7646, 0.6998, 0.4704], ["O", 0.5114, 0.9631, 0.3563], ["O", 0.3497, 0.5251, 0.5804], ["O", 0.3312, 0.6028, 0.1891], ["Al", 0.9927, 0.5409, 0.8379], ["O", 0.8283, 0.0705, 0.0327], ["O", 0.9924, 0.5935, 0.5611], ["O", 0.4432, 0.4205, 0.0291], ["O", 0.2097, 0.6214, 0.4137], ["O", 0.2193, 0.2935, 0.1765], ["Al", 0.7704, 0.0073, 0.895], ["Hf", 0.697, 0.0289, 0.3898], ["Hf", 0.9594, 0.0853, 0.6346], ["Hf", 0.3931, 0.6029, 0.3847], ["O", 0.0047, 0.9051, 0.9053], ["O", 0.0048, 0.3836, 0.9114], ["Al", 0.2182, 0.1255, 0.1276], ["Hf", 0.9947, 0.9916, 0.07], ["O", 0.8423, 0.0872, 0.7723], ["Al", 0.7558, 0.2075, 0.1049], ["O", 0.8284, 0.621, 0.2392], ["Al", 0.219, 0.8995, 0.233], ["O", 0.9199, 0.8158, 0.099], ["O", 0.5558, 0.0007, 0.1088], ["O", 0.8105, 0.4479, 0.4757], ["Al", 0.3184, 0.8413, 0.5624], ["Hf", 0.3097, 0.785, 0.9819], ["O", 0.1221, 0.7658, 0.2538], ["Al", 0.139, 0.337, 0.8145], ["O", 0.2439, 0.8497, 0.829], ["O", 0.7285, 0.1399, 0.2552], ["O", 0.3573, 0.8454, 0.1724], ["O", 0.6222, 0.1367, 0.5277], ["O", 0.0967, 0.3948, 0.5311], ["O", 0.2521, 0.3646, 0.9277], ["O", 0.4671, 0.167, 0.7442], ["Hf", 0.551, 0.0111, 0.6779], ["O", 0.3642, 0.1654, 0.0608], ["O", 0.7629, 0.2756, 0.9373], ["O", 0.6277, 0.0662, 0.8493], ["Hf", 0.5893, 0.2469, 0.8722], ["Hf", 0.8882, 0.7959, 0.2762], ["Al", 0.1694, 0.6272, 0.1699], ["O", 0.6447, 0.4887, 0.1865], ["O", 0.4603, 0.1848, 0.2992], ["O", 0.6326, 0.3556, 0.3811], ["Hf", 0.6954, 0.538, 0.3629], ["O", 0.9992, 0.9076, 0.6607], ["O", 0.0685, 0.1627, 0.0674], ["O", 0.4015, 0.4362, 0.341], ["Hf", 0.5051, 0.5809, 0.1055]]}, "structure_after_r2scan": {"lattice_angstrom": [[11.229, -0.155, 0.367], [-0.155, 10.964, -0.33], [0.367, -0.33, 10.623]], "sites_fractional": [["Hf", 0.6299, 0.7179, 0.8519], ["O", 0.4237, 0.7369, 0.5284], ["O", 0.5509, 0.6187, 0.6991], ["Hf", 0.0372, 0.3412, 0.1832], ["Al", 0.4773, 0.4972, 0.6184], ["Hf", 0.9048, 0.7203, 0.5828], ["O", 0.9819, 0.2579, 0.3349], ["Al", 0.3789, 0.4855, 0.904], ["Al", 0.338, 0.3804, 0.1347], ["O", 0.4986, 0.3388, 0.555], ["Al", 0.9074, 0.7786, 0.9283], ["O", 0.4321, 0.6391, 0.9237], ["O", 0.9882, 0.7799, 0.4139], ["Al", 0.4982, 0.1513, 0.1577], ["Al", 0.3792, 0.275, 0.6781], ["Al", 0.4933, 0.3217, 0.3834], ["O", 0.8656, 0.2512, 0.5892], ["O", 0.7167, 0.8649, 0.2808], ["Al", 0.0921, 0.8236, 0.7499], ["O", 0.0775, 0.5168, 0.1721], ["O", 0.1603, 0.7392, 0.5984], ["O", 0.849, 0.3511, 0.1619], ["O", 0.5956, 0.7551, 0.0469], ["Hf", 0.8725, 0.287, 0.7931], ["O", 0.2602, 0.0494, 0.2678], ["O", 0.9013, 0.6151, 0.9587], ["Al", 0.1472, 0.7675, 0.4093], ["O", 0.0294, 0.1916, 0.7281], ["O", 0.7466, 0.7232, 0.689], ["O", 0.6169, 0.2421, 0.0967], ["O", 0.5063, 0.8553, 0.8156], ["O", 0.6648, 0.5619, 0.9425], ["O", 0.2512, 0.8885, 0.4506], ["O", 0.4202, 0.4245, 0.757], ["Hf", 0.7958, 0.4925, 0.0512], ["Hf", 0.354, 0.0482, 0.4302], ["O", 0.7687, 0.8549, 0.8996], ["O", 0.8596, 0.0232, 0.4639], ["O", 0.3915, 0.981, 0.6133], ["O", 0.9956, 0.9919, 0.2485], ["Al", 0.9807, 0.1054, 0.3723], ["O", 0.1416, 0.5238, 0.7714], ["O", 0.9024, 0.4525, 0.7188], ["O", 0.0769, 0.1093, 0.5021], ["Hf", 0.6083, 0.727, 0.5585], ["Hf", 0.6944, 0.2946, 0.5499], ["O", 0.9788, 0.7003, 0.7689], ["O", 0.3041, 0.1963, 0.5432], ["Hf", 0.547, 0.8652, 0.1968], ["O", 0.5037, 0.6908, 0.266], ["Al", 0.9408, 0.4071, 0.5523], ["O", 0.228, 0.2892, 0.7415], ["O", 0.5631, 0.5563, 0.4603], ["Al", 0.1476, 0.2287, 0.6043], ["O", 0.2043, 0.6986, 0.9933], ["O", 0.6399, 0.9072, 0.5802], ["Hf", 0.1676, 0.5439, 0.578], ["O", 0.677, 0.3184, 0.7384], ["O", 0.1921, 0.9855, 0.0548], ["O", 0.7665, 0.6926, 0.4473], ["O", 0.5063, 0.9559, 0.37], ["O", 0.3404, 0.5066, 0.5462], ["O", 0.3323, 0.5602, 0.162], ["Al", 0.9861, 0.5451, 0.8265], ["O", 0.8338, 0.0894, 0.0426], ["O", 0.9935, 0.5678, 0.5333], ["O", 0.4711, 0.4141, 0.0093], ["O", 0.2137, 0.6186, 0.3984], ["O", 0.2125, 0.3056, 0.2106], ["Al", 0.7545, 0.0185, 0.9147], ["Hf", 0.6846, 0.0133, 0.411], ["Hf", 0.9381, 0.0568, 0.6302], ["Hf", 0.3889, 0.591, 0.3727], ["O", 0.0202, 0.8993, 0.8918], ["O", 0.9994, 0.3899, 0.9109], ["Al", 0.2281, 0.1489, 0.1358], ["Hf", 0.0046, 0.0051, 0.0601], ["O", 0.8282, 0.091, 0.7837], ["Al", 0.7599, 0.2093, 0.1515], ["O", 0.8389, 0.6116, 0.2196], ["Al", 0.2373, 0.9065, 0.1829], ["O", 0.9202, 0.8279, 0.0917], ["O", 0.5613, 0.0139, 0.1133], ["O", 0.807, 0.441, 0.4849], ["Al", 0.3101, 0.8356, 0.5983], ["Hf", 0.3369, 0.7989, 0.93], ["O", 0.1658, 0.7728, 0.2368], ["Al", 0.1527, 0.383, 0.856], ["O", 0.2518, 0.8454, 0.7728], ["O", 0.738, 0.1344, 0.2933], ["O", 0.3746, 0.8513, 0.1128], ["O", 0.6193, 0.1277, 0.5577], ["O", 0.0973, 0.3698, 0.5489], ["O", 0.2509, 0.4163, 0.9749], ["O", 0.4625, 0.1856, 0.7717], ["Hf", 0.5367, 0.0167, 0.7103], ["O", 0.3757, 0.2043, 0.0814], ["O", 0.7607, 0.3319, 0.9438], ["O", 0.6199, 0.086, 0.8768], ["Hf", 0.5843, 0.2697, 0.903], ["Hf", 0.8772, 0.7864, 0.268], ["Al", 0.1874, 0.6278, 0.14], ["O", 0.6491, 0.5006, 0.1761], ["O", 0.4595, 0.1758, 0.3229], ["O", 0.6468, 0.3455, 0.3688], ["Hf", 0.7234, 0.518, 0.351], ["O", 0.9861, 0.8875, 0.6477], ["O", 0.0782, 0.1803, 0.0746], ["O", 0.4196, 0.4171, 0.2907], ["Hf", 0.5259, 0.5894, 0.0946]]}, "run_times": ["r²SCAN and HSE06 on the channel in our DFT code, 2 runs (3 to 12 atoms): 22 to 28 s each on 16 vCPUs (AMD EPYC, Intel Xeon).", "melt, quench and vibrations of the glass with PET-MAD, 6 runs (110 atoms): 1,183 to 3,055 s each on 4 vCPUs (AMD EPYC, Intel Xeon).", "r²SCAN relaxation of the glass in our DFT code, 6 runs (110 atoms): 103 to 421 s each on 16 vCPUs (AMD EPYC, Intel Xeon).", "levels of the glass in our DFT code, once with HSE06 and twice with dielectric-dependent PBE0, 6 runs (110 atoms): 289 to 497 s each on 16 vCPUs (AMD EPYC).", "melt and quench of the film with PET-MAD, 16 runs (133 atoms): 1,150 to 2,644 s each on 4 vCPUs (AMD EPYC, Intel Xeon).", "relaxation of the sheet on the film with PET-MAD and D3, 16 runs (169 atoms): 550 to 864 s each on 4 vCPUs (AMD EPYC).", "r²SCAN+rVV10 relaxation of the stack in our DFT code, 16 runs (169 atoms): 77 to 191 s each on 16 vCPUs (AMD EPYC, Intel Xeon)."]}